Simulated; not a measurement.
{"formula": "Ba4NiOs2O12", "space_group": "R-3m", "property": "plasma frequency and Fermi velocity", "method": {"name": "r²SCAN+U (U = 2.4 eV on Ni)", "program": "The DFT code and BoltzTraP2 26.3.1", "known_error": "In our tests on 28 metals, its plasma frequencies missed the measured ones by 13% in the median and were mostly too high, most of all in the magnets Fe and FeSn, at 1.7 and 2.6 times the measured."}, "notes": ["BoltzTraP2 interpolated the bands from 663 irreducible k-points. The sums over the Fermi surface are at 300 K, without spin–orbit coupling. The plasma frequency is Drude's, unscreened. All electrons are taken to have one mean free path λ, which isn't calculated. Correlations that make electrons heavier are left out.", "These figures depend on the U, and this method can leave a real Mott insulator metallic.", "These are the figures of the magnetic order that is given, and can change much with that order.", "The remaining notes are on the crystal's structure and ground state.", "The magnetic orders were compared without spin–orbit coupling, which is strong on Os, and can change which is lowest.", "r²SCAN+U can choose the wrong magnetic order, or give one to a crystal that really has none."], "caution": "Some of these results are doubtful; see the notes after them.", "structure": {"cell": {"a": 5.694, "c": 27.623}, "sites": [["Ba", "6c", 0, 0, 0.1304], ["Ba", "6c", 0, 0, 0.2916], ["Ni", "3a", 0, 0, 0], ["Os", "6c", 0, 0, 0.4187], ["O", "18h", 0.1565, 0.8435, 0.4547], ["O", "18h", 0.1591, 0.8409, 0.623]], "relaxed_in": "r²SCAN+U (U = 2.4 eV on Ni)", "starting_structure": "a guess, made by putting other elements into another crystal's structure, and relaxing or resizing it with learned potentials"}, "values": {"plasma_frequency_eV": 0.56, "rms_fermi_velocity_1e5_m_per_s": 0.9, "resistivity_times_mean_free_path_1e-16_ohm_m2": 151, "lowest_plasma_frequency_eV": 0.54, "highest_plasma_frequency_eV": 0.57, "resistivity_times_mean_free_path_along_best_axis_1e-16_ohm_m2": 148, "resistivity_times_mean_free_path_along_worst_axis_1e-16_ohm_m2": 157, "spin_polarisation_of_current_percent": 100}, "ground_state": {"method": "r²SCAN+U", "program": "dft", "energy_above_hull_meV_per_atom": 0, "magnetic_order": "ferromagnetic"}, "notes_on_the_results": {"notes": ["The plasma frequency is 0.57 eV in the ab plane and 0.54 along c, with a root mean square of 0.56.", "The resistivity times λ is 148 × 10⁻¹⁶ Ω m² in the ab plane and 157 along c, with a harmonic mean of 151.", "The mean plasma frequency is 0.56 eV for the majority spin and 0.00 eV for the minority spin, which add in squares. In these sums the two spins have 0.20 and 0.00 states per eV and atom. With one relaxation time, the current's spin polarisation is 100%, in favour of the majority spin.", "In this method it has few carriers, whose number rests on a slight overlap of the bands, so these figures are only rough.", "The remaining notes are on the crystal's structure and ground state.", "The Os ions lie on a symmetry axis and, by a rough count from the net moment, may have their d level partly filled. Uniform strains that split it led to no clearly lower state, but no run started from a Jahn–Teller distortion that alternates from ion to ion. So r²SCAN+U could have missed a gap that needs such a distortion, or an order of the orbitals or charges.", "The crystal comes out as a metal with its U, which suits insulators: a U favours moments, and an order of charges or orbitals that would open a gap can be missed."]}, "run_times": {"this_property": ["r²SCAN+U single point with band energies, 8 runs (19 atoms, 392 k-points, spin-polarised): from 31 s (bands at 35 k-points) to 2.0 min (bands at 320 k-points) on 16 vCPUs (Intel Xeon), summing to 10 min.", "BoltzTraP2, band interpolation and Boltzmann transport, 4 runs (19 atoms, 8 bands): from 3 s (35 irreducible k-points) to 7 s (663 irreducible k-points) on 4 vCPUs (AMD EPYC), summing to 18 s.", "Together these used 2.7 vCPU-hours."]}}